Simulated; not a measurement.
{"formula": "WSi2", "space_group": "I4/mmm", "property": "relaxed structure and formation energy", "method": {"name": "r²SCAN", "program": "our DFT code", "known_error": "On alloys and other crystals with few anions or none in our tests, it missed measured formation enthalpies by 0.05 eV per atom and volumes by 1.5% on average."}, "notes": ["A learned potential took the relaxation's first steps, and DFT finished it. No distortion of lower symmetry was looked for, except any that an order of spins or orbitals brings, so the crystal may be unstable against one.", "The values with spin–orbit coupling rest on a further run, with no atom moved. All the others leave it out. In our tests on six compounds, our DFT code and VASP differed by 0.01 eV per atom on average in the coupling's effect on the formation energy.", "The hull is built from a list of measured and predicted phases of these elements, in the same method. Most of those were relaxed by a learned potential and then loosely by DFT, which in a few left the potential's cell as it was.", "In our tests the cohesive energies of 22 transition metals missed by 0.4 eV per atom on average, and a compound carries its elements' errors in proportion.", "The states at the Fermi level are averaged over about 0.1 eV.", "The formation energy is relative to bcc W and diamond Si."], "structure": {"cell": {"a": 3.212, "c": 7.803}, "sites": [["W", "2a", 0, 0, 0], ["Si", "4e", 0, 0, 0.3349]], "relaxed_in": "r²SCAN", "before_relaxation": {"source": "a measured one from the Crystallography Open Database", "space_group": "I4/mmm", "cell": {"a": 3.214, "c": 7.83}, "sites": [["W", "2a", 0, 0, 0], ["Si", "4e", 0, 0, 0.3347]]}}, "values": {"formation_energy_eV_per_atom": -0.312, "energy_above_hull_meV_per_atom": 0, "cohesive_energy_eV_per_atom": 6.08, "band_gap_eV": 0.0, "states_at_fermi_level_per_eV_per_atom": 0.06, "unenhanced_sommerfeld_coefficient_mJ_per_K2_per_mol_of_atoms": 0.15, "density_g_per_cm3": 9.9, "volume_Å3_per_atom": 13.42, "magnetic_order": "none", "formation_energy_with_spin_orbit_eV_per_atom": -0.288, "band_gap_with_spin_orbit_eV": 0.0, "states_at_fermi_level_with_spin_orbit_per_eV_per_atom": 0.06, "dimensions_of_bonding": 3, "is_polar": false, "nearest_neighbours_Å": {"Si–Si": 2.58, "W–Si": 2.61}, "neighbours": {"W": "10 Si at 2.61 Å and 4 W at 3.21 Å", "Si": "5 Si (1 at 2.58 and 4 at 2.63 Å) and 5 W at 2.61 Å"}, "lowest_mixture_of_other_formulas": [{"formula": "W3Si4", "space_group": "I4/mmm", "share_of_atoms": 0.778, "formation_energy_eV_per_atom": -0.27, "structure_is_from": "Alexandria"}, {"formula": "Si", "share_of_atoms": 0.222}], "energy_above_that_mixture_meV_per_atom": -101}, "measured": ["Measured at an unlisted temperature: a = 3.214 Å and c = 7.830 Å (Materials Research Society Symposia Proceedings 646 N4.3.1, 2001; COD 1532195). The relaxed volume is 0.5% smaller. In the measured cell, the relaxed fractional coordinates put every atom within 0.01 Å of its measured place.", "The measured resistivity is 11.2 μΩ cm, along c, at 300 K, on a single crystal (Koster et al., Chemistry of Materials, 2023).", "The measured resistivity is 14.3 μΩ cm, in the basal plane, at 300 K, on a single crystal (Koster et al., Chemistry of Materials, 2023).", "The measured elastic constants are C₁₁ = 442.8 GPa, C₁₂ = 121.7 GPa, C₁₃ = 81 GPa, C₃₃ = 552.3 GPa, C₄₄ = 211.6 GPa and C₆₆ = 217.5 GPa, on a single crystal (quoted by Friák et al., Nanomaterials, 2018).", "Measured on WSi2 (hexagonal, P6222): band gap 0.4 eV (film, thermal gap from intrinsic region above 800 K, metastable phase, sheet resistivity vs temperature).", "Measured on WSi2 (hexagonal, P6222): band gap 0.4 eV (film, resistivity vs temperature).", "Measured: density 9.857 g/cm³ (tetragonal).", "Measured: density 9.8 g/cm³.", "Measured: density 9.75 g/cm³ (MoSi2 type (C11b), X-ray density).", "Measured: formation enthalpy -22.4 kcal/mol (tetragonal).", "Measured: formation enthalpy -92 kJ/mol, or -0.318 eV/atom (MoSi2-type, C11b, 298 K).", "Measured: formation enthalpy -92 kJ/mol (MoSi2-type, C11b, 298 K).", "Measured: volume 13.48 Å³/atom (diffraction)."], "notes_on_the_results": {"notes": ["Learned potentials relaxed some other structures of this formula and put them higher, and DFT didn't calculate them, so one may still be lower. The nearest are in space groups P6_222 and P6_422, and are estimated to lie about 55 and 55 meV per atom higher.", "The relaxed crystal is itself among the listed phases, one from the Materials Project, and the Materials Project or the COD lists a sample in its space group.", "No lower state came from starting with parallel spins.", "Its electrons could fill whole bands, but these overlap the next by at least 1.33 eV."]}, "run_times": {"relaxation_and_ground_state": ["Our DFT code, r²SCAN single point, 4 runs (3 atoms): from 1 s (864 k-points, light settings) to 8 s (864 k-points, spin-polarised, light settings) on 4 vCPUs (Intel Xeon), summing to 16 s.", "Our DFT code, r²SCAN relaxation (3 atoms, 972 k-points, 6 steps): 37 s on 4 vCPUs (Intel Xeon).", "Our DFT code, r²SCAN relaxation (3 atoms, 5,400 k-points, 4 steps): 17 s on 16 vCPUs (Intel Xeon).", "Our DFT code, r²SCAN single point with band energies (3 atoms, 1,125 k-points, bands at 399 k-points): 4 s on 4 vCPUs (Intel Xeon).", "Our DFT code, r²SCAN single point with density of states (3 atoms, 4,000 k-points): 6 s on 4 vCPUs (Intel Xeon).", "Our DFT code, r²SCAN+SOC single point with density of states (3 atoms, 4,000 k-points): 12 s on 16 vCPUs (Intel Xeon).", "Together these used 12 vCPU-minutes."]}}